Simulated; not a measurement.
{"formula": "Ho2CF2", "space_group": "P-3m1", "property": "infrared spectrum", "method": {"name": "r²SCAN, from the harmonic vibrations at Γ and the Born charges", "program": "our DFT code", "known_error": "In our tests of r²SCAN on 200 measured infrared and Raman lines of 41 crystals, half of the frequencies were within 1.6% and nine in ten within 7%, soft ones worst, but no intensity was compared with a measurement; none of those tests used our PAW files with 4f in the core."}, "notes": ["By symmetry, the optical modes are 2A1g + 2Eg, seen in Raman spectra alone; and 2A2u + 2Eu, seen in infrared spectra alone.", "Only a few kinds of bond are examined in naming a mode's motion, so it may also stretch others.", "The lines are at their harmonic, transverse frequencies. Stability away from Γ wasn't calculated. Intensities are areas, averaged over directions and for a mole of the formula as it's written. A relative one has the largest as 100, and is null where symmetry forbids the line. Brackets give the direction of the field that is absorbed. Only the main shares of the kinetic energy are given.", "The remaining notes are on the crystal's structure and ground state.", "Ho is calculated as trivalent, with its 4f electrons held in the core, so their moment and levels are left out. Its PAW file is pslibrary's, regenerated with an added f projector that was set by agreement with VASP.", "The gap in r²SCAN is typically 20 to 30% too narrow, by our tests."], "caution": "Some of these results are doubtful; see the notes after them.", "structure": {"cell": {"a": 3.633, "c": 6.25}, "sites": [["Ho", "2d", "1/3", "2/3", 0.2144], ["C", "1a", 0, 0, 0], ["F", "2d", "1/3", "2/3", 0.6125]], "relaxed_in": "r²SCAN", "starting_structure": "a calculated one from the Materials Project"}, "values": {"infrared_active_lines": 4, "strongest_line_cm-1": 377, "its_intensity_km_per_mol": 2324, "total_intensity_km_per_mol": 5345, "highest_polar_longitudinal_frequency_cm-1": 596, "lines": [{"frequency_cm-1": 104, "symmetry": "Eg", "relative_intensity": null, "raman_active": true, "kinetic_energy": "Ho 99%"}, {"frequency_cm-1": 197, "symmetry": "A1g", "relative_intensity": null, "raman_active": true, "kinetic_energy": "Ho 94%"}, {"frequency_cm-1": 205, "symmetry": "Eu (⊥ c)", "relative_intensity": 94, "raman_active": false, "kinetic_energy": "F 77%", "motion": "stretches Ho–F"}, {"frequency_cm-1": 207, "symmetry": "A2u (∥ c)", "relative_intensity": 30, "raman_active": false, "kinetic_energy": "F 84%", "motion": "stretches Ho–F"}, {"frequency_cm-1": 336, "symmetry": "Eg", "relative_intensity": null, "raman_active": true, "kinetic_energy": "F 99%", "motion": "stretches Ho–F"}, {"frequency_cm-1": 366, "symmetry": "A1g", "relative_intensity": null, "raman_active": true, "kinetic_energy": "F 94%", "motion": "stretches Ho–F"}, {"frequency_cm-1": 377, "symmetry": "Eu (⊥ c)", "relative_intensity": 100, "raman_active": false, "kinetic_energy": "C 87%", "motion": "stretches Ho–C"}, {"frequency_cm-1": 562, "symmetry": "A2u (∥ c)", "relative_intensity": 6, "raman_active": false, "kinetic_energy": "C 93%", "motion": "stretches Ho–C"}]}, "ground_state": {"method": "r²SCAN", "program": "our DFT code", "energy_above_hull_meV_per_atom": 0, "magnetic_order_without_4f_moments": "none"}, "notes_on_the_results": {"notes": ["The second strongest line, at 205 cm⁻¹, is 94% as strong as the strongest, so a small error could make them change places.", "The Born charges, as means over directions and each element's atoms, are 3.67 for Ho, −3.76 for C and −1.79 for F. A line's dipole needn't follow from the mean Born charges, since their principal values run from −4.69 to −1.88 for C."]}, "run_times": {"this_property": ["Our DFT code, r²SCAN DFPT Γ-point phonons, permittivity and Born charges with their ground state (5 atoms, 243 k-points, 400-point k-mesh for the field's response in a reduced basis, 2,048-point k-mesh for the sum of the electric susceptibility): 2.5 min on 4 vCPUs (AMD EPYC)."]}}